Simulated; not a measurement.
{"formula": "BaLaIn2", "space_group": "P4/mmm", "property": "relaxed structure and formation energy", "method": {"name": "r²SCAN", "program": "dft", "known_error": "On alloys and other crystals with few anions or none in our tests, it missed measured formation enthalpies by 0.05 eV per atom and volumes by 1.5% on average. Its competing phases and elements may have used any of our builds. Put on one zero, their energies agreed within 0.13 meV per atom in nine of ten, but about one magnetic run in fifty ended in another state."}, "notes": ["A learned potential took the relaxation's first steps, and DFT finished it. No distortion of lower symmetry was looked for, except any that an order of spins or orbitals brings, so the crystal may be unstable against one.", "The hull is built from a list of measured and predicted phases of these elements, in the same method. Most of those were relaxed by a learned potential and then loosely by DFT, which in a few left the potential's cell as it was.", "The states at the Fermi level are averaged over about 0.1 eV.", "The formation energy is relative to bcc Ba, double hcp La and tetragonal In.", "Our list of phases has no other structure of this formula, so none was compared."], "values": {"formation_energy_eV_per_atom": -0.584, "energy_above_hull_meV_per_atom": 36, "cohesive_energy_eV_per_atom": 3.28, "band_gap_eV": 0.0, "states_at_fermi_level_per_eV_per_atom": 0.54, "unenhanced_sommerfeld_coefficient_mJ_per_K2_per_mol_of_atoms": 1.27, "density_g_per_cm3": 6.04, "volume_Å3_per_atom": 34.74, "magnetic_order": "none", "dimensions_of_bonding": 3, "is_polar": false, "nearest_neighbours_Å": {"La–In": 3.41, "Ba–In": 3.73}, "neighbours": {"Ba": "8 In at 3.73 Å, 2 La at 4.06 Å and 4 Ba at 4.13 Å", "La": "8 In at 3.41 Å and 2 Ba at 4.06 Å", "In": "4 La at 3.41 Å, 1 In at 3.50 Å and 4 Ba at 3.73 Å"}, "lowest_mixture_of_other_formulas": [{"formula": "BaIn", "space_group": "Cmcm", "share_of_atoms": 0.5, "formation_energy_eV_per_atom": -0.579, "structure_is_from": "the Materials Project"}, {"formula": "LaIn", "space_group": "I4/mmm", "share_of_atoms": 0.5, "formation_energy_eV_per_atom": -0.66, "structure_is_from": "our own calculations"}], "energy_above_that_mixture_meV_per_atom": 36}, "structure": {"cell": {"a": 4.135, "c": 8.129}, "sites": [["Ba", "1a", 0, 0, 0], ["La", "1b", 0, 0, 0.5], ["In", "2h", 0.5, 0.5, 0.2847]], "relaxed_in": "r²SCAN", "before_relaxation": {"source": "a calculated one from the Alexandria database", "space_group": "P4/mmm", "cell": {"a": 4.11, "c": 8.25}, "sites": [["Ba", "1a", 0, 0, 0], ["La", "1b", 0, 0, 0.5], ["In", "2h", 0.5, 0.5, 0.283]]}}, "notes_on_the_results": {"notes": ["The relaxed crystal is itself among the listed phases, one from Alexandria.", "No lower state came from starting with parallel or opposed spins."]}, "run_times": {"relaxation_and_ground_state": ["The learned potential PET-MAD, first guess at the structure, which DFT may not use (4 atoms): 15 s on 4 vCPUs (AMD EPYC).", "r²SCAN single point, 10 runs: from 8 s (4 atoms, 216 k-points, spin-polarised, light settings) to 18 s (8 atoms, 144 k-points, spin-polarised, light settings) on 4 vCPUs (AMD EPYC), summing to 1.9 min.", "r²SCAN relaxation (4 atoms, 294 k-points, 4 steps): 13 s on 4 vCPUs (AMD EPYC).", "r²SCAN relaxation (4 atoms, 1,536 k-points, 5 steps): 15 s on 16 vCPUs (AMD EPYC).", "r²SCAN single point with band energies (4 atoms, 300 k-points, bands at 160 k-points): 12 s on 4 vCPUs (AMD EPYC).", "Together these used 14 vCPU-minutes."]}}